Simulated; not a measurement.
{"formula": "Rb3VO3Se", "space_group": "R3c", "property": "band gap", "method": {"name": "HSE06, without phonons or spin–orbit coupling, but for the values that name the coupling", "program": "dft"}, "values": {"band_gap_eV": 4.23, "gap_type": "direct", "valence_top_at": "Γ", "conduction_bottom_at": "Γ", "least_direct_gap_eV": 4.23, "band_gap_with_spin_orbit_eV": 4.15}, "structure": {"cell": {"a": 9.909, "c": 13.851}, "sites": [["Rb", "18b", 0.0031, 0.3141, 0], ["V", "6a", 0, 0, 0.2872], ["O", "18b", 0.0079, 0.1661, 0.8243], ["Se", "6a", 0, 0, 0.1145]], "relaxed_in": "r²SCAN+rVV10", "starting_structure": "a calculated one, made by putting other elements into a structure from the Materials Project or the Crystallography Open Database and relaxing it with the learned potential PET-OMat"}, "ground_state": {"method": "r²SCAN+rVV10", "program": "dft", "energy_above_hull_meV_per_atom": 15, "band_gap_eV": 3.33, "magnetic_order": "none"}, "notes_on_the_results": {"notes": ["The gap with spin–orbit coupling is HSE06's, less the 0.08 eV that the coupling takes from the gap in r²SCAN on this structure.", "The remaining notes are on the crystal's structure and ground state.", "The crystal lies 15 meV per atom above another structure of this formula, one built by analogy with a form of K₃VO₃Se, in space group P2_1/m."], "on_the_method": {"known_error": "In our tests on 35 oxides of early transition metals to which it gave over 4 eV, HSE06's gap was always wider than the measured one, mostly an edge of absorption, by 1.0 eV on average."}}, "run_times": {"this_property": ["HSE06 single point with band energies (16 atoms, 3×3×3 k-mesh, bands at 4 k-points): 72 s on 16 vCPUs (Intel Xeon).", "r²SCAN single point, 2 runs (16 atoms): 22 s (3×3×3 k-mesh) and 31 s (108 k-points) on 4 vCPUs (Intel Xeon).", "r²SCAN single point with band energies (16 atoms, 3×3×3 k-mesh, bands at 42 k-points): 18 s on 16 vCPUs (Intel Xeon).", "r²SCAN single point with band energies (16 atoms, 3×3×3 k-mesh, bands at 19 k-points): 27 s on 4 vCPUs (Intel Xeon).", "r²SCAN+SOC single point with band energies (16 atoms, 3×3×3 k-mesh, with a search for the band edges over many further k-points): 71 s on 16 vCPUs (Intel Xeon).", "Together these used 48 vCPU-minutes.", "Of these, the runs added for a study of the band edges with spin–orbit coupling (methods run: r²SCAN, r²SCAN+SOC) used 29 vCPU-minutes.", "A calculation may also rest on runs that weren't added for it."]}}